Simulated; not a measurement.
{"fragment": "SiH3SiHSiH3", "formula": "Si3H7", "covered_by": "PF3*, 2 in the cell, or 1.7 a nm²", "face": "NiSi₂(111)", "about": "Part of a network of reactions for the thermal atomic layer deposition of NiSi2 on itself. The slab was cut from the crystal at rev-vdW-DF2's lattice (a = 5.437 Å), and is 10.9 Å thick, with its lowest 50% of atoms held and Si outermost. In rev-vdW-DF2 it had the lowest surface energy of 18 endings of 9 low-index faces that aren't polar, each in its smallest cell, at chemical potentials midway between those of the film's equilibria with its two neighbouring solids. In rev-vdW-DF2's tests of this slab with Cl, CO and an adatom, a finer k-mesh than the energies' moved an energy of adsorption by up to 0.02 eV (2.5%), a wider cell (where the site was the same) by 0.009 eV (1.1%), and more held layers by 0.01 eV (1.2%), where the percentages are of those energies' mean size.", "method": "Plane-wave PAW DFT in our DFT code. rev-vdW-DF2 made the structures and vibrations, from starts that learned potentials proposed, and r²SCAN+rVV10, optB88-vdW and RPBE are single points on those structures. optB88-vdW is close kin to rev-vdW-DF2, so their agreement shows little. RPBE has no dispersion, so it binds large fragments too weakly, to the slab and to each other. A star marks what is adsorbed. Energies are electronic, with no zero-point energy unless they say so. PET-MAD ran with D3 dispersion. The slab is Ni36Si72, with its lowest 54 atoms held, in a cell of 1.15 nm² by 30 Å, with a dipole correction. Its k-mesh is 2×2 shifted for structures and 3×3 shifted for energies, which are extrapolated from a Gaussian smearing of 0.2 eV. Each energy had a search for lower electronic states. rev-vdW-DF2's also tested for a magnet, and the other methods have spin only where it found one. In a bond or a structure the slab's atoms are marked (s) and the layer's (l), and z is from the slab's highest atom under the layer alone. Atoms count as bonded within 1.22 times the sum of their covalent radii plus 0.1 Å, and hollows of different stacking aren't told apart. Wavenumbers are with the slab held still, so by the reduced mass the stretch of a bond to one of its atoms is too low, by up to about half where that atom is much the lighter. The layer is held still too, so the stretch of a heavy atom's bond to one of its light atoms can be several times too low. The layer's copies are spectators, and whatever the equation names is added to them. Every structure has that same count, which stay whole on the slab but are arranged anew, and its energy is taken against the layer alone, as its own search arranged it, which needn't be the lowest way. What is added can squeeze the spectators into the rest of a small cell, which can cost more than on a wide face at this coverage. Only a metal atom that is added, bare or in a complex, may bond to spectators, and not if one of its ligands is their like. Any other bond to one counts as another species, and so as another step. Whether such a layer would form, or last at a process's temperature, isn't tested here.", "the_layer_alone_in_rev-vdW-DF2": {"copies_by_their_bonds": {"P to 1 Si": 2}}, "known_errors": ["Against 9 binding energies of H, O and small molecules on Ru, Rh and Ir, derived from measurements, the mean absolute error was 0.33 eV (29% of the mean size) in rev-vdW-DF2, 0.49 (43%) in r²SCAN+rVV10, 0.33 (29%) in optB88-vdW and 0.29 (25%) in RPBE. In rev-vdW-DF2, all of them were too strong. RPBE's error is mostly that of NH₃ and two alkanes, which it binds too weakly or not at all. In rev-vdW-DF2, 7 differences between them of over 0.2 eV (0.61 on average) were 25% off, and 100% had the right sign. So rev-vdW-DF2 missed our pass mark (0.2 eV and 25%, with differences under 50% off and 85% right in sign). Trends between faces are barely tested. No measured case had a halogen, a precursor or a large ligand, or was on Mo or a compound.", "That check is of clean faces. Among spectators only two values were checked, water's binding among O on Ru and CO's barrier to burning among O on Rh (with 0.44 of a layer, against the measured 0.5), and the mean absolute error was 0.18 eV (20% of the mean size) in rev-vdW-DF2, 0.33 (37%) in r²SCAN+rVV10, 0.18 (21%) in optB88-vdW and 0.27 (30%) in RPBE. These are too few for a pass.", "A lower arrangement may exist. A fragment that is no step's reactant has seldom had such a start.", "Of 161 random states and tops on covered faces, a search twice as long from another seed found one lower by over 0.1 eV for 29 (18%), by 1.12 eV at most, and only a higher one for 25. It found one for 1 of the 2 that had none.", "In 14 random cases with no spin in the narrower cells, VASP's r²SCAN+rVV10 gave the saddles' heights over their two ends within 0.008 eV of this program's on average (1.0% of their mean size), and 0.04 eV at worst."], "search": "The learned potential PET-MAD relaxed 65 starts, and then 32 changes to the lowest. Another learned potential relaxed the lowest again. DFT relaxed 4 of the proposed structures.", "reaction": "3 SiH4(g) → SiH3SiHSiH3* + 2.5 H2(g)", "its_energy_eV": {"covered": {"rev-vdW-DF2": -1.02, "r²SCAN+rVV10": -1.01, "optB88-vdW": -1.11, "RPBE": -0.1, "range": "1.01 eV, 125% of their mean size (0.10 eV without RPBE)", "signs": "agree"}, "clean": {"rev-vdW-DF2": -0.85, "r²SCAN+rVV10": -0.9, "optB88-vdW": -0.89, "RPBE": -0.02}}, "rise_from_the_clean_face_eV": {"rev-vdW-DF2": -0.16, "r²SCAN+rVV10": -0.11, "optB88-vdW": -0.22, "RPBE": -0.08, "range": "0.14 eV, 98% of their mean size (0.11 eV without RPBE)", "signs": "agree"}, "in_rev-vdW-DF2": {"bonded": "Si to 1 Si", "bonded_on_the_clean_face": "Si to 1 Si", "bonds_to_the_slab_Å": {"Si5–Si(s)": [2.35]}, "own_bonds_Å": {"Si1–H2": 1.5, "Si1–H3": 1.5, "Si1–H4": 1.5, "Si1–Si5": 2.35, "Si5–H6": 1.51, "Si5–Si7": 2.35, "Si7–H8": 1.5, "Si7–H9": 1.5, "Si7–H10": 1.5}, "bader_charge_e": 0.01, "bader_charges_e": {"Si1": 1.92, "Si5": 0.66, "Si7": 1.92}, "work_function_eV": {"the_layer_alone": 4.33, "with_it": 4.42}, "wavenumbers_cm-1": "34 41 53 87 91 103 114 122 238 389 409 417 473 476 527 631 654 817 841 896 902 905 906 2069 2120 2125 2132 2134 2139 2141", "to_the_nearest_spectators_Å": ["H3–F(l) 3.00", "Si1–F(l) 4.00"], "structure_Å": "Si1 0.00 0.00 3.36; H2 -0.08 -0.17 4.84; H3 1.30 0.66 3.03; H4 -1.11 0.90 2.92; Si5 -0.21 -2.11 2.34; H6 1.03 -2.91 2.65; Si7 -2.04 -3.17 3.37; H8 -3.30 -2.41 3.11; H9 -2.23 -4.58 2.89; H10 -1.81 -3.20 4.85; Si(s) -0.35 -2.03 -0.01; F(l) 4.30 0.58 3.09; F(l) 0.79 3.91 2.99"}, "doubts": ["Some of these results are doubtful; see the notes after them."], "notes_on_the_results": {"doubts": ["In rev-vdW-DF2 3 of 4 starts of SiH3SiHSiH3* didn't stay as they were. The lowest of those bonded to a spectator, or changed or pushed off one, 0.39 eV below the given state, which may be short-lived."]}, "run_times": ["a search for a fragment's layers with the learned potential PET-MAD (144 atoms): 3,262 s on 16 vCPUs (AMD EPYC).", "anneals by molecular dynamics, and relaxations with a learned potential, and not DFT (116 atoms): 118 s on one shared H100.", "relaxations with a learned potential, and not DFT, 2 runs (116 to 126 atoms): 1 to 2 s each on one shared H100.", "rev-vdW-DF2 relaxation of a slab in our DFT code, 8 runs (116 to 126 atoms): 98 to 911 s each on 16 vCPUs (AMD EPYC, Intel Xeon).", "rev-vdW-DF2 single point on a slab in our DFT code, with a search for lower electronic states, 4 runs (116 to 126 atoms): 29 to 715 s each on 16 vCPUs (AMD EPYC, Intel Xeon).", "a search for a fragment's poses with the learned potential PET-MAD (118 atoms): 644 s on 16 vCPUs (AMD EPYC).", "a search for a fragment's poses among spectators with the learned potential PET-MAD (126 atoms): 717 s on 16 vCPUs (AMD EPYC).", "r²SCAN+rVV10 single point on a slab in our DFT code, with a search for lower electronic states, 2 runs (116 to 126 atoms): 179 to 874 s each on 16 vCPUs (AMD EPYC, Intel Xeon).", "optB88-vdW single point on a slab in our DFT code, with a search for lower electronic states, 2 runs (116 to 126 atoms): 109 to 200 s each on 16 vCPUs (Intel Xeon).", "RPBE single point on a slab in our DFT code, with a search for lower electronic states, 2 runs (116 to 126 atoms): 116 to 145 s each on 16 vCPUs (Intel Xeon).", "rev-vdW-DF2 force constants of an adsorbate by finite differences in our DFT code, 2 runs (126 atoms): 521 to 1,105 s each on 16 vCPUs (AMD EPYC, Intel Xeon)."]}